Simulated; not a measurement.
{"formula": "BeSiSb2", "space_group": "I-42d", "property": "Raman spectrum", "method": {"name": "harmonic modes at Γ, from force constants by displacements in r²SCAN+rVV10, and Born charges and Raman tensors by perturbation theory in r²SCAN, with Placzek's formula for a powder's areas at 532 nm and 300 K, off resonance", "program": "The DFT code, with our own scripts for the modes, their symmetries and their areas", "known_error": "In our tests on 40 insulators, half of 110 measured Raman lines were met within 1.4%, and nine in ten within 7%; the line of largest area was the one that is measured strongest in 8 of 10 crystals (whose spectra we took from memory), and no efficiency was set against a measured one."}, "notes": ["Strongest means of largest area. Widths aren't calculated, and a narrow line may stand taller.", "Only a few kinds of bond are examined in naming a mode's motion, so it may also stretch others.", "Polar modes are given at their transverse frequencies, with only the Raman area that is scattered within about 15 cm⁻¹ of those. Their longitudinal and oblique waves scatter at other frequencies, and are left out of the lines, the total and the shares.", "Stability away from Γ wasn't calculated.", "The values leave out spin–orbit coupling.", "The remaining notes are on the crystal's structure and ground state.", "Without spin–orbit coupling, a narrow gap in r²SCAN+rVV10 of a compound of Sb, Te, Hg or Tl can be too wide as well as too narrow.", "With spin–orbit coupling a gap in r²SCAN+rVV10 is usually too narrow, so it needn't be nearer the real one than the gap without."], "caution": "Some of these results are doubtful; see the notes after them.", "values": {"lines_allowed_by_symmetry": 13, "strongest_line_cm-1": 486, "strongest_line_percent_of_area": 26, "strongest_line_efficiency_1e-9_per_cm_per_sr": 7300, "total_efficiency_1e-9_per_cm_per_sr": 28000, "lines": [{"frequency_cm-1": 83, "symmetry": "E", "area_percent_of_strongest": "<1", "kinetic_energy_and_motion": "Sb 89%"}, {"frequency_cm-1": 109, "symmetry": "E", "area_percent_of_strongest": 66, "kinetic_energy_and_motion": "Sb 94%"}, {"frequency_cm-1": 120, "symmetry": "B1", "area_percent_of_strongest": 10, "kinetic_energy_and_motion": "Sb 90%"}, {"frequency_cm-1": 121, "symmetry": "B2", "area_percent_of_strongest": 25, "kinetic_energy_and_motion": "Sb 90%"}, {"frequency_cm-1": 148, "symmetry": "A1", "area_percent_of_strongest": 60, "kinetic_energy_and_motion": "Sb 100%"}, {"frequency_cm-1": 331, "symmetry": "B2", "area_percent_of_strongest": 34, "kinetic_energy_and_motion": "Si 82%, Sb 16%; stretches Si–Sb"}, {"frequency_cm-1": 342, "symmetry": "E", "area_percent_of_strongest": 3, "kinetic_energy_and_motion": "Si 89%; stretches Si–Sb"}, {"frequency_cm-1": 344, "symmetry": "B1", "area_percent_of_strongest": "<1", "kinetic_energy_and_motion": "Si 88%; stretches Si–Sb"}, {"frequency_cm-1": 355, "symmetry": "E", "area_percent_of_strongest": 10, "kinetic_energy_and_motion": "Si 87%; stretches Si–Sb"}, {"frequency_cm-1": 458, "symmetry": "E", "area_percent_of_strongest": 40, "kinetic_energy_and_motion": "Be 96%; stretches Be–Sb"}, {"frequency_cm-1": 486, "symmetry": "E", "area_percent_of_strongest": 100, "kinetic_energy_and_motion": "Be 94%; stretches Be–Sb"}, {"frequency_cm-1": 500, "symmetry": "B2", "area_percent_of_strongest": 35, "kinetic_energy_and_motion": "Be 92%; stretches Be–Sb"}, {"frequency_cm-1": 508, "symmetry": "B1", "area_percent_of_strongest": "<1", "kinetic_energy_and_motion": "Be 95%; stretches Be–Sb"}], "optical_modes_by_where_symmetry_allows_them": {"Raman": "A1 + 3B1", "Raman and infrared": "3B2 + 6E", "neither Raman nor infrared": "2A2"}, "mean_electronic_permittivity": 12.12}, "structure": {"cell": {"a": 5.795, "c": 11.588}, "sites": [["Be", "4a", 0, 0, 0], ["Si", "4b", 0, 0, 0.5], ["Sb", "8d", 0.2283, 0.25, 0.125]], "relaxed_in": "r²SCAN+rVV10", "starting_structure": "a calculated one from the Alexandria database"}, "ground_state": {"method": "r²SCAN+rVV10", "program": "dft", "energy_above_hull_meV_per_atom": 39, "magnetic_order": "none"}, "notes_on_the_results": {"notes": ["The line at 109 cm⁻¹ is 66% as strong as the strongest, so the calculation's error could make them change places.", "With a least direct gap of only 0.99 eV in r²SCAN+rVV10, the Raman strengths are rough, and in our test a gap of 1.2 eV gave ZnO the wrong strongest line. They grow fast as a gap narrows, so any error in the gap shows in them, and a laser of 2.33 eV that is near the real gap, or above it, gives other strengths, by resonance."]}, "run_times": {"this_property": ["r²SCAN+rVV10 finite-difference Γ-point phonons with their ground state (8 atoms, 147 k-points): 47 s on 16 vCPUs (AMD EPYC).", "r²SCAN DFPT permittivity and Born charges with their ground state (8 atoms, 147 k-points, 8×8×8 k-mesh for the density and further k-points of its own for the field's response): 83 s on 16 vCPUs (AMD EPYC).", "r²SCAN DFPT Raman tensors and χ⁽²⁾ with their ground state (8 atoms, 4×4×4 k-mesh, 11×11×11 k-mesh for the density and further k-points of its own for the field's response): 4.4 min on 16 vCPUs (AMD EPYC).", "Together these used 1.8 vCPU-hours."]}}